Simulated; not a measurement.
{"formula": "Cs4Y3ScSe8", "space_group": "R-3m", "property": "electric field gradients and quadrupole couplings", "method": {"name": "r²SCAN+rVV10", "program": "dft", "known_error": "In our tests on 74 crystals, 83 quadrupole couplings of various elements lay typically 10% from the measured ones, and within 25% four times in five, though small ones can be far off."}, "notes": ["The gradients are for atoms at rest. Vzz is the tensor's principal value of largest size. A coupling is the size of eQVzz/h, for the isotope's tabulated quadrupole moment Q (Stone, IAEA, INDC(NDS)-0833, 2021). A site's number counts its element's sites in the structure's order.", "The remaining notes are on the crystal's structure and ground state.", "The gap in r²SCAN+rVV10 is typically 20 to 30% too narrow, by our tests."], "values": {"sites": {"Cs1": {"Vzz_1e21_V_per_m2": -14.5, "asymmetry": 0.0, "isotope": "133Cs", "quadrupole_coupling_size_MHz": 1.2, "highest_NQR_line_MHz": 0.258}, "Cs2": {"Vzz_1e21_V_per_m2": -16.4, "asymmetry": 0.08, "isotope": "133Cs", "quadrupole_coupling_size_MHz": 1.36, "highest_NQR_line_MHz": 0.292}, "Y": {"Vzz_1e21_V_per_m2": 1.79, "asymmetry": 0.24}, "Sc": {"Vzz_1e21_V_per_m2": 0.33, "asymmetry": 0.0, "Vzz_axis": "along c", "isotope": "45Sc", "quadrupole_coupling_size_MHz": 1.73, "highest_NQR_line_MHz": 0.372}, "Se1": {"Vzz_1e21_V_per_m2": 0.27, "asymmetry": 0.0}, "Se2": {"Vzz_1e21_V_per_m2": 3.76, "asymmetry": 0.06}}}, "structure": {"cell": {"a": 8.33, "c": 24.895}, "sites": [["Cs", "3a", 0, 0, 0], ["Cs", "9e", 0.5, 0, 0], ["Y", "9d", 0.5, 0, 0.5], ["Sc", "3b", 0, 0, 0.5], ["Se", "6c", 0, 0, 0.2295], ["Se", "18h", 0.1613, 0.8387, 0.5612]], "relaxed_in": "r²SCAN+rVV10", "starting_structure": "a calculated one from the Alexandria database"}, "ground_state": {"method": "r²SCAN+rVV10", "program": "dft", "energy_above_hull_meV_per_atom": 8, "magnetic_order": "none"}, "run_times": {"this_property": ["r²SCAN+rVV10 single point with electric field gradients (16 atoms, 108 k-points): 11 s on 16 vCPUs (Intel Xeon)."]}}